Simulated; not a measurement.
{"formula": "BiSc4N2S", "space_group": "P-6m2", "property": "Bader charges", "method": {"name": "r²SCAN, with Bader's analysis of the density", "program": "our DFT code", "known_error": "In our tests on over 100 crystals, our DFT code's and VASP's mean charges of an element differed by 0.01 e in the median, and by about 0.3 e at most, in perchlorates, where our DFT code's match a calculation with all the electrons."}, "notes": ["Sites are numbered by element in the order of the structure's list, and are given only where an element's atoms differ by 0.05 e or more.", "A Bader charge is not an oxidation state: in a salt it's usually smaller, and in an alloy it also counts how the atoms share the space.", "Our own script averages the atoms' charges, and gives any maximum of the density on a bond between two like atoms of a non-metal or metalloid to those atoms.", "Electrons between the atoms, as in an electride, count as an atom's unless the density has a maximum there.", "The values leave out spin–orbit coupling."], "values": {"mean_charges_e": {"Bi": -1.0, "Sc": 1.64, "N": -2.05, "S": -1.45}, "charges_of_unlike_sites_e": {"Sc1": 1.7, "Sc2": 1.57}, "mean_basin_volumes_Å3": {"Bi": 32.3, "Sc": 10.4, "N": 15.8, "S": 22.6}}, "structure": {"cell": {"a": 3.375, "c": 12.992}, "sites": [["Bi", "1a", 0, 0, 0], ["Sc", "2g", 0, 0, 0.3661], ["Sc", "2h", "1/3", "2/3", 0.1875], ["N", "2i", "2/3", "1/3", 0.2739], ["S", "1d", "1/3", "2/3", 0.5]], "relaxed_in": "r²SCAN", "starting_structure": "a calculated one from the Open Quantum Materials Database"}, "ground_state": {"method": "r²SCAN", "program": "our DFT code", "energy_above_hull_meV_per_atom": 134, "magnetic_order": "none"}, "run_times": {"this_property": ["Our DFT code, r²SCAN single point with Bader charges (8 atoms, 900 k-points): 48 s on 4 vCPUs (Intel Xeon)."]}}